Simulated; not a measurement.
{"material": "amorphous Si₇₀Sr₃₀ oxynitride with 18% N", "nominal_atomic_percent": {"N": 10.97, "O": 49.96, "Si": 27.35, "Sr": 11.72}, "how_its_cells_were_made": "The learned potential PET-MAD-S 1.6 cooled 6 melts of about 98 atoms (starting temperature 4100 to 4200 K) at 89 to 93 K/ps, with its pressure corrected to DFT's, to 45% of their starting temperature, and then to 300 K in a few ps. VASP, in r²SCAN+rVV10 without spin, then relaxed each glass's atoms and volume at 0 K. Springs kept the hot anions from pairing. So fast a quench leaves more disorder than a real glass has, and the composition may really crystallise or unmix.", "cells": 6, "density": {"method": "The volume that VASP's r²SCAN+rVV10 gave after the learned potential's quench.", "known_error": "It was 4% from the measured density (root mean square) in 45 oxide glasses and dense films.", "g_per_cm3": 3.25}, "thermal_conductivity": {"method": "Calculated by the harmonic theory of Allen and Feldman, in r²SCAN+rVV10 without spin, by our plane-wave PAW DFT code. That relaxed each cell's atoms again at its volume, to 0.003 eV/Å, and found its force constants by perturbation theory, at 500 eV and Γ. They were interpolated to 4×4×4 wavevectors, with the long-ranged forces of the Born charges. A mode's diffusivity sums its couplings to the others by the heat flux, and we gave that sum's delta function a Gaussian's standard deviation of 1.3 to 1.5 meV, which is four spacings of the lower half of the modes. The modes have Bose–Einstein statistics, and the structure is frozen at every temperature. Anharmonicity, the long free paths of sound waves, any electrons' heat and a film's interfaces are left out.", "known_error": "It usually reads low, and it failed its check on films. For about 55 bulk oxide glasses at room temperature, it gave a median 0.8 of the measured value, and 0.65 to 1.1 for eight in ten. About a quarter of those were measured as diffusivities, which we multiplied by our own heat capacities. For 19 oxide and nitride films the median was 0.8 too, but that range was 0.5 to 1.6, and it predicted the changes between one laboratory's films no better than assuming none. In–Zn and In–Ga–Zn oxides read 0.45 to 0.75, and no oxide of Hf or Zr could be checked. Other temperatures are nearly unchecked, and the cold values can be much lower still, as Si₃N₄'s was at 100 K.", "numerical_tests": "In tests on three to fourteen oxide cells each, other k-points, a higher cutoff or HSE06 moved the value at 300 K by under 2%. Twice the atoms moved Al₂O₃'s by 2%, and SiO₂'s by −1 ± 8%. VASP's force constants, with our own sum, agreed within 3% in two cells.", "cautions": ["Some of these results are doubtful; see the notes after them."], "at_300_k_w_per_m_k": 0.717, "its_standard_error_over_the_cells": 0.03, "by_cell_at_300_k_w_per_m_k": {"1": 0.693, "2": 0.751, "3": 0.692, "4": 0.824, "5": 0.643, "6": 0.697}, "thermal_diffusivity_at_300_k_mm2_per_s": 0.378, "by_temperature_w_per_m_k": {"100 K": 0.371, "150 K": 0.503, "200 K": 0.597, "250 K": 0.665, "300 K": 0.717, "400 K": 0.787, "500 K": 0.831, "600 K": 0.859}, "notes_on_the_results": {"cautions": ["In cell 5, some interpolated modes away from Γ are imaginary, and are left out."]}}, "minimum_thermal_conductivity": {"method": "Cahill and Pohl's formula, for comparison, with the speeds of sound from Voigt's averages of VASP's r²SCAN+rVV10 elastic constants. For those a learned potential proposed how the ions follow a strain.", "known_error": "For about 75 oxides and nitrides, the value at 300 K was a median 1.0 times the measured one, and 0.7 to 1.6 for eight in ten. Such cells' Young's moduli average about a fifth under the measured ones, so the speeds are probably a tenth low.", "longitudinal_and_transverse_speeds_km_per_s": [5.59, 3.19], "at_300_k_w_per_m_k": 1.0, "at_high_temperature_w_per_m_k": 1.1}, "thermodynamics": {"method": "Our harmonic sums over the same r²SCAN+rVV10 modes of our DFT code, at constant volume.", "known_error": "They weren't checked against measurements. They leave out anharmonicity, expansion, the glass transition and the configurational entropy.", "heat_capacity_j_per_g_k": {"100 K": 0.235, "150 K": 0.35, "200 K": 0.443, "250 K": 0.52, "300 K": 0.583, "400 K": 0.677, "500 K": 0.739, "600 K": 0.781}, "vibrational_entropy_at_300_k_j_per_k_and_mole_of_atoms": 16.6, "zero_point_energy_mev_per_atom": 92.2}, "vibrations": {"method": "Our sums over the same harmonic r²SCAN+rVV10 modes and Allen–Feldman diffusivities of our DFT code, with the cells pooled. A participation ratio is 1 where all atoms share a mode's energy equally.", "known_error": "They weren't checked against measurements. In four cells of various glasses, VASP's wavenumbers agreed within about 5 cm⁻¹ (root mean square). So small a cell describes the lowest band poorly, and overstates a localised mode's participation ratio.", "columns": ["per cent of the modes", "their mean diffusivity in mm²/s", "per cent of the conductivity at 300 K", "their mean participation ratio at Γ", "per cent of the infrared intensity at Γ, by the Born charges of every cell"], "by_wavenumber_per_cm": {"0 to 100": [8.3, 0.624, 21.0, 0.18, 0.9], "100 to 200": [15.1, 0.478, 28.4, 0.33, 2.9], "200 to 300": [12.5, 0.363, 16.7, 0.44, 2.8], "300 to 400": [12.0, 0.346, 13.6, 0.41, 4.5], "400 to 500": [11.4, 0.318, 10.3, 0.43, 9.6], "500 to 600": [6.5, 0.203, 3.2, 0.33, 4.2], "600 to 700": [5.1, 0.223, 2.2, 0.3, 4.2], "700 to 800": [6.2, 0.173, 1.7, 0.24, 7.4], "800 to 900": [4.5, 0.095, 0.5, 0.12, 13.8], "900 to 1000": [6.9, 0.148, 0.9, 0.16, 22.4], "1000 to 1100": [7.2, 0.21, 1.1, 0.17, 18.4], "1100 to 1200": [3.4, 0.193, 0.4, 0.1, 7.2], "1200 to 1300": [0.7, 0.081, 0.0, 0.03, 1.7]}}, "dielectric_response": {"method": "Perturbation theory in r²SCAN+rVV10 by our DFT code, on a shifted 2×2×2 mesh, with the ions' part from the harmonic modes at Γ. One soft mode can dominate that part in a cell, so these are medians over every cell.", "known_error": "These weren't themselves checked against measurements. In 356 oxide cells both constants were a median 2% above those of a method in VASP, whose static constant erred by about 25% against measured oxides. That one was 1.6 to 1.8 times too high for five of nine films with much La or Zr, and only 0.4 to 0.6 of the four highest measured constants, those of Nb₂O₅, SrTa₂O₆, LaLuO₃ and a bismuth borate.", "electronic_dielectric_constant": 2.78, "static_dielectric_constant": 8.53, "mean_born_charges_e": {"N": -2.09, "O": -1.81, "Si": 3.08, "Sr": 2.44}}, "run_times": ["r²SCAN+rVV10 relaxation, perturbation theory with a field and Allen–Feldman sums in our DFT code, 6 runs (95 to 102 atoms): 364 to 544 s each on 16 vCPUs (AMD EPYC)."]}